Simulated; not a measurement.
{"formula": "C10H12N2O5S", "space_group": "P2_1", "property": "effective masses", "method": {"name": "r²SCAN+rVV10 without spin–orbit coupling or phonons, as the bare bands' conductivity masses, averaged over each edge's carriers at 300 K", "program": "The DFT code and BoltzTraP2 26.3.1"}, "notes": ["A carrier's mass is the harmonic mean over directions.", "The distance to the next band is the least at one k-point, among the states within 0.1 eV of the edge.", "Values are capped at 50 mₑ. A heavier mass is only rough, and the interpolation's noise can make it far too light.", "Coordinates of k are in the reciprocal axes of the conventional cell.", "The remaining notes are on the crystal's structure and ground state.", "In a crystal of molecules, the gap in r²SCAN+rVV10 was typically 35 to 45% narrower than by G₀W₀ in our tests."], "values": {"electron_mass_mₑ": 3.2, "electron_masses_by_direction_mₑ": {"along c": 2.1, "along b": 2.4, "normal to the bc plane": 30}, "electron_density_of_states_mass_mₑ": 3.4, "effective_density_of_conduction_states_at_300_K_per_cm3": 1.6e+20, "conduction_bottom_at": "zone-boundary point k = (0.5, 0, 0)", "distance_to_the_next_conduction_band_eV": 0.04, "hole_mass_mₑ": 3.3, "hole_masses_by_direction_mₑ": {"along b": 1.2, "at 4° from a": 25, "at 4° from the normal to the ab plane": "over 50"}, "hole_density_of_states_mass_mₑ": 9.0, "effective_density_of_valence_states_at_300_K_per_cm3": 6.8e+20, "valence_top_at": "zone-boundary point k = (0.5, 0.5, −0.5)", "distance_to_the_next_valence_band_eV": 0.0}, "structure": {"cell": {"a": 10.346, "b": 5.083, "c": 10.824, "beta": 92.95}, "sites": [["C", "2a", 0.0004, 0, 0.1789], ["C", "2a", 0.0414, 0.1857, 0.6155], ["C", "2a", 0.0619, 0.6284, 0.3119], ["C", "2a", 0.0812, 0.7881, 0.2097], ["C", "2a", 0.1016, 0.5554, 0.7468], ["C", "2a", 0.1214, 0.3998, 0.6438], ["C", "2a", 0.3501, 0.9515, 0.4178], ["C", "2a", 0.3857, 0.1847, 0.7783], ["C", "2a", 0.4003, 0.8155, 0.304], ["C", "2a", 0.4537, 0.3737, 0.6973], ["H", "2a", 0.0175, 0.1199, 0.0987], ["H", "2a", 0.0598, 0.0637, 0.5362], ["H", "2a", 0.1252, 0.4625, 0.333], ["H", "2a", 0.1653, 0.7192, 0.7697], ["H", "2a", 0.1995, 0.4439, 0.5841], ["H", "2a", 0.3062, 0.1413, 0.944], ["H", "2a", 0.3163, 0.106, 0.1896], ["H", "2a", 0.3628, 0.9027, 0.5999], ["H", "2a", 0.3778, 0.4458, 0.9204], ["H", "2a", 0.3845, 0.6038, 0.3128], ["H", "2a", 0.411, 0.3531, 0.6035], ["H", "2a", 0.4407, 0.5762, 0.7273], ["O", "2a", 0.1938, 0.8615, 0.0034], ["O", "2a", 0.2563, 0.4676, 0.1295], ["O", "2a", 0.2946, 0.1624, 0.4138], ["O", "2a", 0.3546, 0.9615, 0.7388], ["O", "2a", 0.381, 0.814, 0.5177], ["N", "2a", 0.3374, 0.9093, 0.1891], ["N", "2a", 0.3612, 0.2596, 0.8921], ["S", "2a", 0.2179, 0.7404, 0.1227]], "relaxed_in": "r²SCAN+rVV10", "starting_structure": "a measured one from the Crystallography Open Database"}, "ground_state": {"method": "r²SCAN+rVV10", "program": "dft", "energy_above_hull_meV_per_atom": 198, "magnetic_order": "none"}, "notes_on_the_results": {"notes": ["Holes, whose edge lies at the zone-boundary point k = (0.5, 0.5, −0.5): 1.18 mₑ along b, 24.9 at 4° from a and 180 at 4° from the normal to the ab plane, with a harmonic mean of 3.35. Their density-of-states mass, with all bands and valleys, is 9.01 mₑ. Two bands meet at the edge, to within 5 meV.", "The remaining notes are on the crystal's structure and ground state.", "Its volume ends 5% smaller than in the measured structure from which it began. The calculation leaves out thermal and zero-point expansion."], "on_the_method": {"known_error": "We have no test on crystals of molecules or on bands as narrow as its electrons' and holes', whose masses depend strongly on the functional, and whose real carriers often hop as small polarons."}}, "run_times": {"this_property": ["r²SCAN+rVV10 single point with band energies, 5 runs (60 atoms, 24 k-points): from 32 s (bands at 30 k-points) to 1.9 min (bands at 320 k-points) on 16 vCPUs, summing to 5.5 min.", "BoltzTraP2, band interpolation and Boltzmann transport (60 atoms, 7 bands, 462 irreducible k-points): 3 s on 4 vCPUs (Intel Xeon).", "Together these used 89 vCPU-minutes."]}}